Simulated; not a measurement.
{"formula": "Fe2OF3", "space_group": "Imma", "property": "band gap and magnetic moments under pressure", "method": {"name": "r²SCAN+U (U = 2.5 eV on Fe), from cells of slightly less and more volume with the shape and atoms relaxed, at 0 K", "program": "dft", "known_error": "In our tests of r²SCAN on nine mostly stiff crystals without moments, the gap's dE/d ln V was on average 1.0 eV from the measured one and its dE/dP 7 meV per GPa, though a soft crystal's error per GPa can be many times that, and those tests say nothing of a magnet's slopes."}, "notes": ["The remaining notes are on the crystal's structure and ground state.", "In our tests on five chlorides and bromides, the gap in r²SCAN with a U was up to 1.5 eV too narrow. We have tested no fluoride, whose gap may be several eV too narrow.", "r²SCAN+U can choose the wrong magnetic order, or give one to a crystal that really has none."], "caution": "Some of these results are doubtful; see the notes after them.", "structure": {"cell": {"a": 6.149, "b": 6.856, "c": 6.594}, "sites": [["Fe", "4c", 0.25, 0.25, 0.25], ["Fe", "4e", 0, 0.25, 0.7117], ["O", "4e", 0, 0.25, 0.4226], ["F", "4e", 0, 0.25, 0.0336], ["F", "8g", 0.25, 0.5416, 0.25]], "relaxed_in": "r²SCAN+U (U = 2.5 eV on Fe)", "starting_structure": "a calculated one from the Materials Project"}, "values": {"gap_slope_with_pressure_meV_per_GPa": -2.8, "gap_slope_with_log_volume_eV": 0.37, "least_direct_gap_slope_with_log_volume_eV": 1.66, "log_moment_slope_with_log_volume": 0.13, "hydrostatic_bulk_modulus_GPa": 131}, "ground_state": {"method": "r²SCAN+U", "program": "dft", "energy_above_hull_meV_per_atom": 43, "band_gap_eV": 0.66, "magnetic_order": "ferrimagnetic"}, "notes_on_the_results": {"notes": ["With 2% less and more volume (steps of 0.02 in ln V), and the shape and atoms relaxed, in the same magnetic order, the pressure changes by +2.75 and −2.50 GPa, which is a bulk modulus of 131 GPa. Each 1% of volume changes a by 0.20%, b by 0.40% and c by 0.40%.", "The r²SCAN+U gap changes by −6 meV when squeezed and by +9 meV when stretched, so dE/d ln V is 0.37 eV and dE/dP is −2.8 meV per GPa.", "The least direct gap changes by −36 meV when squeezed and by +30 meV when stretched, so its dE/d ln V is 1.66 eV and its dE/dP is −12.6 meV per GPa.", "The integral of the spin density's size, which is 1.42 μB per atom, changes by −0.27% when squeezed and by +0.26% when stretched, so d ln m/d ln V is 0.13. The net moment doesn't change.", "A slope of under 1 eV in the volume is within the method's error, so even its sign is unsure.", "The remaining notes are on the crystal's structure and ground state.", "Another structure of this formula, one from the Materials Project in space group Amm2, lies 14 meV per atom below the crystal."]}, "run_times": {"this_property": ["r²SCAN+U relaxation in a fixed cell, 8 runs (12 atoms, 256 k-points, spin-polarised): from 9 s (4 steps) to 27 s (5 steps) on 16 vCPUs, summing to 2.2 min.", "r²SCAN+U single point with band energies, 3 runs (12 atoms, 256 k-points, bands at 56 k-points, spin-polarised): 11 to 16 s each on 16 vCPUs (Intel Xeon), summing to 40 s.", "Together these used 46 vCPU-minutes."]}}